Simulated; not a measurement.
{"formula": "TeSe5", "space_group": "C2", "property": "band gap", "method": {"name": "HSE06, without phonons or spin–orbit coupling, but for the values that name the coupling", "program": "dft", "known_error": "In our tests on 150 semiconductors to which it gave 1 to 4 eV, HSE06 missed the measured gap by 0.3 eV on average, and was up to about 1 eV too narrow in ionic ones."}, "notes": ["HSE06's band edges were sought on its k-mesh, at points where the ground state's bands lie at or near their edges, and where its own levels pointed to a narrower gap. So a place that symmetry doesn't fix is usually taken from those bands, and is only rough.", "The change that spin–orbit coupling makes to the gap is from HSE06 made self-consistent with it.", "In our tests on 16 gaps under 4 eV, HSE06 with the coupling was 0.2 eV narrower than measured on average, and it can be 1 eV narrower in an ionic crystal.", "Coordinates of k are in the reciprocal axes of the conventional cell."], "values": {"band_gap_eV": 1.37, "gap_type": "indirect", "valence_top_at": "near k = (0.76, 0.4, −0.04)", "conduction_bottom_at": "near k = (1, 0.33, 0)", "least_direct_gap_eV": 1.5, "least_direct_gap_at": "near k = (0.97, 0.34, −0.02)", "band_gap_with_spin_orbit_eV": 1.32, "least_direct_gap_with_spin_orbit_eV": 1.36}, "structure": {"cell": {"a": 7.541, "b": 4.278, "c": 10.382, "beta": 90.66}, "sites": [["Te", "2a", 0, 0, 0], ["Se", "2b", 0, 0.9516, 0.5], ["Se", "4c", 0.1146, 0.6126, 0.3391], ["Se", "4c", 0.1149, 0.6164, 0.824]], "relaxed_in": "r²SCAN+rVV10", "starting_structure": "a calculated one, made by putting other elements into a structure from the Materials Project or the Crystallography Open Database and relaxing it with the learned potential PET-OMat"}, "ground_state": {"method": "r²SCAN+rVV10", "program": "dft", "energy_above_hull_meV_per_atom": 1, "band_gap_eV": 0.91, "band_gap_with_spin_orbit_eV": 0.88, "magnetic_order": "none"}, "notes_on_the_results": {"notes": ["At their nearest, the two edges' k-points lie 0.22 Å⁻¹ apart.", "The remaining notes are on the crystal's structure and ground state.", "The crystal's relaxation began in space group P1 with 6 atoms in the primitive cell, and ended within 0.03 Å of the higher symmetry of space group C2."]}, "run_times": {"this_property": ["HSE06 single point with band energies, 2 runs (6 atoms): 42 s (24 k-points, bands at 3 k-points) and 2.3 min (96 k-points, bands at 6 k-points) on 16 vCPUs (AMD EPYC).", "HSE06+SOC single point with band energies (6 atoms, 24 k-points, bands at 3 k-points): 2.1 min on 16 vCPUs (AMD EPYC).", "Together these used 82 vCPU-minutes."]}}